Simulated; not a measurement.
{"formula": "Nd4InSbS9", "space_group": "P4_32_12", "property": "relaxed structure and ground state", "method": {"name": "r²SCAN+D4", "program": "our DFT code", "in_general": "The crystal is relaxed with density functional theory in our DFT code, a plane-wave PAW code, using r²SCAN+D4, with spin. That is r²SCAN, a meta-GGA functional, with the D4 correction for dispersion forces. DFT starts from a learned potential's guess (PET-MAD or PET-OMat) where that lies near the starting structure, and from the starting structure too where the guess goes far. A few collinear magnetic orders are tried wherever a moment survives, and the relaxation keeps the starting symmetry unless such an order lowers it. All this is at 0 K, for perfectly ordered crystals, without zero-point energy, spin–orbit coupling or a Hubbard U. D4 adds an attraction between pairs of atoms, whose strength goes by their elements, their numbers of neighbours and their estimated charges, and a term for triples. For many elements the pairs' strength can change abruptly with the number of neighbours, which put steps of up to 40 meV per atom in the energies of their measured crystals as we scaled the cells. Such steps turned up with Be, Na, Mg, K, Ca, Cr, Mn, Fe, Co, Ni, Rb, Sr, Tc, Ru, Pd, In, Sn, Cs, Ba, Eu, Re, Os, Tl and Pb, though seldom with some of them. Smaller ones, of up to about 7 meV per atom, also turned up with some of the other elements, most often Mo and W.", "caveats": ["Holding 4f in the core leaves false steps in formation energy. Beyond La's own error against measurement, our sesquioxides in plain r²SCAN are bound too weakly by 0.4 eV for each Pr, 0.25 for Nd and 0.1 for Sm, and too strongly by up to 0.1 for Tb to Er and 0.2 for Tm.", "The steps are smaller in alloys. The energy above competing phases mostly cancels these steps. A frozen 4f shell overstates the lanthanides' contraction. In our r²SCAN tests against measured cells, insulators' volumes were typically 2% too large with Pr or Nd and 1 to 2% too small with Dy to Tm, against 0.5% too large with Y, La or Lu.", "Our PAW files hold the 4f electrons of Nd in the core, as those of a trivalent ion, so its 4f moments and levels are left out unless a method treats that shell by name."]}, "notes": ["Nd is calculated as trivalent, with its 4f electrons held in the core, so their moment and levels are left out. Its PAW file is pslibrary's, regenerated by Quantum ESPRESSO 7.5's atomic code with an added f projector that was set by agreement with VASP.", "Holding 4f in the core leaves false steps in formation energy. Beyond La's own error against measurement, our sesquioxides in plain r²SCAN are bound too weakly by 0.4 eV for each Pr, 0.25 for Nd and 0.1 for Sm, and too strongly by up to 0.1 for Tb to Er and 0.2 for Tm. Gd's and Lu's, with 4f in the valence, are 0.15 and 0.2 too weak on that scale. The steps are smaller in alloys. The energy above competing phases mostly cancels these steps. A frozen 4f shell overstates the lanthanides' contraction. In our r²SCAN tests against measured cells, insulators' volumes were typically 2% too large with Pr or Nd and 1 to 2% too small with Dy to Tm, against 0.5% too large with Y, La or Lu.", "The dispersion term of r²SCAN+D4 can change abruptly with an atom's number of neighbours. As we scaled measured crystals' cells, this put steps of up to 8 meV per atom in the energies of some with In. We didn't check this crystal or its elements' references for such a step. One could make its cell and energy wrong."], "structure": {"cell": {"a": 10.157, "c": 27.952}, "sites": [["Nd", "8b", 0.0002, 0.234, 0.3005], ["Nd", "8b", 0.0105, 0.349, 0.4473], ["Nd", "8b", 0.057, 0.7267, 0.5929], ["Nd", "8b", 0.06, 0.2754, 0.5886], ["In", "8b", 0.0121, 0.7952, 0.4535], ["Sb", "8b", 0.0085, 0.1385, 0.8064], ["S", "4a", 0.195, 0.195, 0], ["S", "4a", 0.8182, 0.8182, 0], ["S", "8b", 0, 0.4964, 0.7816], ["S", "8b", 0.0044, 0.6016, 0.4012], ["S", "8b", 0.0046, 0.9867, 0.398], ["S", "8b", 0.0121, 0.175, 0.712], ["S", "8b", 0.0207, 0.8122, 0.6999], ["S", "8b", 0.1757, 0.7016, 0.8735], ["S", "8b", 0.1893, 0.2984, 0.3719], ["S", "8b", 0.197, 0.7967, 0.9933]], "relaxed_in": "r²SCAN+D4", "starting_structure": "a measured one from the Crystallography Open Database", "before_relaxation": {"space_group": "P4_32_12", "cell": {"a": 10.072, "c": 27.829}, "sites": [["Nd", "8b", 0.0016, 0.233, 0.3007], ["Nd", "8b", 0.0103, 0.3494, 0.4472], ["Nd", "8b", 0.0562, 0.7277, 0.5924], ["Nd", "8b", 0.0597, 0.2756, 0.5883], ["In", "8b", 0.013, 0.7957, 0.4531], ["Sb", "8b", 0.0092, 0.1414, 0.8054], ["S", "4a", 0.193, 0.193, 0], ["S", "4a", 0.8165, 0.8165, 0], ["S", "8b", 0.001, 0.4967, 0.7814], ["S", "8b", 0.0036, 0.6021, 0.401], ["S", "8b", 0.0047, 0.9904, 0.3989], ["S", "8b", 0.0099, 0.1771, 0.7112], ["S", "8b", 0.02, 0.812, 0.7003], ["S", "8b", 0.1766, 0.7015, 0.8736], ["S", "8b", 0.1899, 0.2981, 0.372], ["S", "8b", 0.1975, 0.7934, 0.9943]]}}, "values": {"volume_Å3_per_atom": 24.03, "density_g_per_cm3": 5.08, "formation_energy_eV_per_atom": -1.817, "band_gap_eV": 2.58, "least_direct_gap_eV": 2.58, "magnetic_order_without_4f_moments": "none"}, "measured": ["The calculation began from the structure of COD 4117408 (Zhao et al., Journal of the American Chemical Society, 2012, doi:10.1021/ja2109008)."], "notes_on_the_results": {"notes": ["Relaxed Nd₄InSbS₉: space group P4_32_12, 120 atoms in the primitive cell, 24.03 Å³ per atom, 5.08 g/cm³", "Neighbours: Nd1 has 8 S (6 at 2.79 to 2.89 and 2 at 3.48 Å) [1 more S at 3.71 Å]. Nd2 has 8 S (6 at 2.81 to 2.88 and 2 at 3.62 to 3.71 Å) [1 more S at 3.93 Å]. Nd3 has 8 S (7 at 2.81 to 3.14 and 1 at 3.73 Å). Nd4 has 7 S (6 at 2.80 to 2.93 and 1 at 3.63 Å) [1 more S at 3.80 Å]. In has 4 S (2 at 2.45, 1 at 2.47 and 1 at 2.49 Å) [InS₄ tetrahedron, angles 105 to 114°]. Sb has 4 S at 2.44 to 2.86 Å [SbS₄, all to one side, with angles of 79 to 161°]. S1 has 2 In at 2.47 Å (110° apart) and 4 Nd (2 at 3.48 and 2 at 3.73 Å). S2 has 4 Nd (2 at 2.84 and 2 at 2.93 Å). S3 and S9 have 4 Nd at 2.79 to 2.92 Å. S4 has 1 In at 2.45 Å and 3 Nd (2 at 2.87 and 1 at 2.89 Å). S5 has 1 In at 2.49 Å, 1 Sb at 2.86 Å and 2 Nd at 2.87 and 2.92 Å. S6 has 2 Sb at 2.47 and 2.66 Å and 3 Nd (1 at 2.89, 1 at 3.62 and 1 at 3.63 Å). S7 has 1 Sb at 2.44 Å and 3 Nd (1 at 2.86, 1 at 2.89 and 1 at 3.14 Å). S8 has 4 Nd (1 at 2.79, 2 at 2.81 and 1 at 2.85 Å). S10 has 1 In at 2.45 Å and 3 Nd (1 at 2.88, 1 at 2.94 and 1 at 3.48 Å). The shortest Nd–Sb distance is 3.79 Å, Sb–Sb 3.79 Å and Nd–In 3.97 Å.", "Formation energy: −1.817 eV per atom, from double hcp Nd (space group P6_3/mmc), fcc In (space group Fm-3m, not its usual form), rhombohedral Sb (space group R-3m) and orthorhombic S₈ (space group Fddd).", "Magnetism: no moments survive from a start with parallel spins. Nd's 4f moment is left out, since its 4f electrons are held in the core.", "Band gap (r²SCAN+D4): 2.58 eV, direct, at Γ."]}, "run_times": {"this_calculation": ["The learned potential PET-OMat, first guess at the structure, which DFT may not use (120 atoms): 18 s on 4 vCPUs (Intel Xeon).", "Our DFT code, r²SCAN+D4 single point, 2 runs (120 atoms): 87 s (16 k-points) and 2.4 min (9 k-points, spin-polarised) on 16 vCPUs (AMD EPYC).", "Our DFT code, r²SCAN+D4 relaxation (120 atoms, 9 k-points, 7 steps): 5.2 min on 16 vCPUs (Intel Xeon).", "Our DFT code, r²SCAN+D4 single point with band energies, 2 runs (120 atoms, 9 k-points, bands at 12 k-points): 2.6 to 2.7 min each on 16 vCPUs.", "Together these used 3.9 vCPU-hours."]}}